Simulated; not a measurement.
{"formula": "KVO2F2", "space_group": "P2_1/m", "property": "spin–orbit splittings at the band edges", "method": {"name": "r²SCAN with spin–orbit coupling", "program": "dft", "known_error": "In our tests on 11 semiconductors with no atom heavier than tellurium, r²SCAN's split-off energies were typically 5% under the measured ones (in Carrier and Wei, arXiv:cond-mat/0403409), while its gaps are usually too narrow, and its spin splittings have had only one test against measurement (Sakano et al., arXiv:1205.3005)."}, "notes": ["The bands, and so the gap, were made self-consistent with spin–orbit coupling, with no atom moved.", "The crystal has an inversion, which with time reversal keeps every level twofold, so no band's spins are split.", "Coordinates of k are in the reciprocal axes of the conventional cell.", "The remaining notes are on the crystal's structure and ground state.", "In our tests on thirteen oxides of pentavalent V, the gap in r²SCAN was from 13% narrower than the measured one to 30% wider, and more often wider."], "structure": {"cell": {"a": 6.717, "b": 3.549, "c": 7.78, "beta": 106.15}, "sites": [["K", "2e", 0.1102, 0.25, 0.2573], ["V", "2e", 0.3683, 0.25, 0.8183], ["O", "2e", 0.207, 0.25, 0.6238], ["O", "2e", 0.5895, 0.25, 0.1207], ["F", "2e", 0.1591, 0.25, 0.9365], ["F", "2e", 0.6107, 0.25, 0.7512]], "relaxed_in": "r²SCAN", "starting_structure": "a calculated one, made by putting other elements into a structure from the Materials Project or the Crystallography Open Database and relaxing it with the learned potential PET-OMat"}, "values": {"r²SCAN_gap_without_the_coupling_eV": 2.36, "r²SCAN_gap_with_the_coupling_eV": 2.36, "valence_top_at": "near k = (0, 0.3, 0.5)", "conduction_bottom_at": "zone-boundary point k = (0.5, 0, 0)", "valence_spin_splitting_meV": 0, "valence_spin_splitting_coefficient_α_eV_Å": 0, "conduction_spin_splitting_meV": 0, "conduction_spin_splitting_coefficient_α_eV_Å": 0}, "ground_state": {"method": "r²SCAN", "program": "dft", "energy_above_hull_meV_per_atom": 21, "magnetic_order": "none"}, "notes_on_the_results": {"notes": ["Without the coupling, neither edge is a threefold level that lies clear of the other bands, so no split-off energy is given.", "The remaining notes are on the crystal's structure and ground state.", "The crystal lies 21 meV per atom above another structure of this formula, one from our own calculations in space group P2_1."]}, "run_times": {"this_property": ["r²SCAN+SOC single point with band energies (12 atoms, 48 k-points, with a search for the band edges over many further k-points): 14 s on 16 vCPUs (Intel Xeon)."]}}